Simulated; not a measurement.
{"formula": "Mg2Pb", "space_group": "Fm-3m", "property": "lattice thermal conductivity", "of": {"temperature_K": 300}, "method": {"name": "the phonons' Boltzmann equation with three-phonon, four-phonon and isotope scattering, and wave-like tunnelling between branches, on forces from r²SCAN", "program": "The DFT code, phono3py 4.13 and FourPhonon 1.3, with our own scripts for the force constants", "known_error": "In our test of r²SCAN near 300 K on 44 crystals that are bonded in three dimensions, it lay typically 13% above single crystals' measured values and 50% above polycrystals', and one in ten was off by a factor of 2."}, "notes": ["The conductivity is a mean over directions, for the perfect lattice as it is at 0 K, whether or not that survives to this temperature.", "The force constants were fitted to the forces in 70 randomly displaced supercells, without the long-range forces of Born charges, for which the crystal's gap in r²SCAN is too narrow.", "The strongest bonds set the cubic forces' share, which says little of a loosely held atom.", "The carriers' medians are weighted by the heat that each mode carries, and that of the free path needn't be the product of the other two. These medians follow whichever modes still carry the heat, so more scattering can raise them.", "Branches are counted from the lowest at each wavevector.", "The phonons' mesh has 4,913 wavevectors, and a listed mode's share of the heat is that of all its equivalent wavevectors together. The modes nearest Γ also stand for the longer waves that the mesh misses, so their shares, and those of the lowest frequencies, depend on the mesh.", "Tunnelling between branches is in the conductivity, and is left out of the shares of the heat and of the medians.", "Wavevectors q are in the reciprocal axes of the conventional cell.", "The vibrations are calculated without spin–orbit coupling, which can shift them with such heavy atoms.", "The remaining notes are on the crystal's structure and ground state.", "Without spin–orbit coupling, the gap in r²SCAN of a compound of Pb, Bi or Po can be far wider than the real one, as it is in PbTe and Bi₂Te₃.", "With spin–orbit coupling a gap in r²SCAN is usually too narrow, so it needn't be nearer the real one than the gap without."], "values": {"conductivity_W_per_m_K": 7.2, "isotopically_pure_conductivity_W_per_m_K": 7.4, "conductivity_in_100_nm_grains_W_per_m_K": 4.8, "frequency_below_which_heat_is_carried_in_100_nm_grains_cm-1": {"50%": 58, "90%": 186}, "percent_of_heat_by_the_lowest_three_branches_in_100_nm_grains": 78, "lattice_thermal_diffusivity_mm2_per_s": 4.9, "isochoric_heat_capacity_MJ_per_m3_K": 1.48, "heat_carriers": {"median_free_path_nm": 31, "median_speed_km_per_s": 1.8, "median_lifetime_ps": 22, "percent_of_heat_capacity_that_carries_half_the_heat": 4.2}, "frequency_below_which_heat_is_carried_cm-1": {"50%": 52, "90%": 176}, "percent_of_heat_by_frequency_cm-1": {"0 to 20": 9, "20 to 40": 25, "40 to 60": 31, "60 to 80": 21, "80 to 100": 1, "100 to 120": 0, "120 to 140": 0, "140 to 160": 1, "160 to 180": 5, "180 to 200": 6, "over 200": 3}, "percent_of_heat_by_branch": {"1": 24, "2": 35, "3": 27, "4": 2, "5": 3, "6": 5, "7 to 9": 5}, "modes_that_carry_the_most_heat": [{"branch": 3, "at": "q = (1/17, 1/17, 1/17)", "equivalent_wavevectors": 8, "frequency_cm-1": 20, "speed_km_per_s": 4.0, "lifetime_ps": 130, "percent_of_heat": 4.3}, {"branch": 1, "at": "q = (1/17, 1/17, 1/17)", "equivalent_wavevectors": 8, "frequency_cm-1": 11, "speed_km_per_s": 2.2, "lifetime_ps": 220, "percent_of_heat": 2.3}, {"branch": 2, "at": "q = (1/17, 1/17, 1/17)", "equivalent_wavevectors": 8, "frequency_cm-1": 11, "speed_km_per_s": 2.2, "lifetime_ps": 220, "percent_of_heat": 2.3}, {"branch": 3, "at": "q = (2/17, 0, 0)", "equivalent_wavevectors": 6, "frequency_cm-1": 22, "speed_km_per_s": 3.7, "lifetime_ps": 110, "percent_of_heat": 2.2}, {"branch": 3, "at": "q = (3/17, 1/17, 1/17)", "equivalent_wavevectors": 24, "frequency_cm-1": 36, "speed_km_per_s": 3.5, "lifetime_ps": 39, "percent_of_heat": 2.1}, {"branch": 3, "at": "q = (2/17, 2/17, 0)", "equivalent_wavevectors": 12, "frequency_cm-1": 31, "speed_km_per_s": 3.5, "lifetime_ps": 53, "percent_of_heat": 1.7}, {"branch": 2, "at": "q = (3/17, 1/17, 1/17)", "equivalent_wavevectors": 24, "frequency_cm-1": 22, "speed_km_per_s": 2.2, "lifetime_ps": 63, "percent_of_heat": 1.4}, {"branch": 1, "at": "q = (3/17, 1/17, 1/17)", "equivalent_wavevectors": 24, "frequency_cm-1": 22, "speed_km_per_s": 2.0, "lifetime_ps": 69, "percent_of_heat": 1.4}], "heat_capacity_weighted_anharmonic_linewidth_percent_of_frequency": 1.3, "cubic_forces_at_classical_thermal_displacements_percent_of_harmonic": 24, "four_phonon_percent_of_heat_carrying_phonons_scattering": 13, "tunnelling_percent_of_conductivity": 2}, "structure": {"cell": {"a": 6.83}, "sites": [["Mg", "8c", 0.25, 0.25, 0.25], ["Pb", "4a", 0, 0, 0]], "relaxed_in": "r²SCAN", "starting_structure": "a measured one from the Crystallography Open Database"}, "ground_state": {"method": "r²SCAN", "program": "dft", "energy_above_hull_meV_per_atom": 0, "magnetic_order": "none"}, "notes_on_the_results": {"notes": ["The conductivity would be 15% higher without four-phonon scattering, and 3% higher in the relaxation-time approximation.", "Our own correction for the longest sound waves, which phono3py's mesh samples poorly, gives 7% of the conductivity.", "The grains' walls are taken to scatter every phonon. The conductivity in grains includes 0.18 W/(m K) of tunnelling, which was calculated again with the walls' scattering added to the modes' widths.", "By the fitted force constants, the lowest optical mode at Γ is 177 cm⁻¹, with 81% of its kinetic energy on Mg and 19% on Pb; and the lowest mode of the waves that double the cell, at L, is 41 cm⁻¹, moving the atoms mostly across the wavevector, with 87% of its kinetic energy on Pb and 13% on Mg. A mode can be low because its atoms are heavy, so these shares needn't show which atom is held most loosely.", "A separate calculation of its harmonic spectrum, by frozen waves, found no imaginary mode at its own wavevectors.", "The remaining notes are on the crystal's structure and ground state.", "Spin–orbit coupling takes the ground state's density of states at the Fermi level from 0.00 to 0.05 per eV per atom."]}, "run_times": {"this_property": ["Drawing of randomly displaced supercells: 1 s on 4 vCPUs (Intel Xeon).", "r²SCAN single point, 68 runs: from 9 s (18 atoms, 36 k-points) to 40 s (30 atoms, 4×4×4 k-mesh) on 16 vCPUs, summing to 19 min.", "r²SCAN single point, 6 runs: from 19 s (18 atoms, 30 k-points) to 29 s (21 atoms, 25 k-points) on 4 vCPUs (AMD EPYC), summing to 2.2 min.", "phono3py and FourPhonon, phonon Boltzmann transport with three-phonon scattering and randomly sampled four-phonon processes, after a fit of force constants to given forces (3 atoms, 4,913 three-phonon q-points): 1.8 min on 16 vCPUs (AMD EPYC).", "Together these used 5.6 vCPU-hours."]}}